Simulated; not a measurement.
{"material": "amorphous Ta₀.₉Si₀.₁O₂.₄₅ on Ge", "family": "amorphous insulators on silicon, germanium and other cubic channels", "design": {"channel": "Ge", "host": "Ta", "guest": "Si", "share": 0.1, "nitrogen": 0}, "what": "band alignment of amorphous Ta₀.₉Si₀.₁O₂.₄₅ and Ge(001), as the mean of 10 stacks", "method": "A stack is periodic, with two abrupt interfaces on Ge(001), and has no native oxide, interlayer, hydrogen or fixed charge. The insulator has just enough extra anions to take the electrons of the faces' cut bonds. The insulator was melted and quenched between the faces by the learned potential PET-MAD, with every mass set to 25 u, under restraints that keep the channel whole, its back bonds free of anions, the anions apart and the film unpolarised. Then r²SCAN relaxed it for up to about eight steps at one k-point, with the channel's inner planes held, and lined up the two sides by the potentials at their atoms. The insulator's edges are medians over 6 cells of the glass alone, which PET-MAD quenched and r²SCAN relaxed. They are from PBE0 with 1/ε∞ of exact exchange, in one snapshot of PET-MAD's zero-point and 300 K vibrations. The channel's edges are HSE06's at r²SCAN's lattice, with the valence edge raised as spin–orbit coupling raises r²SCAN's. The code is our DFT code, but for the channel's lattice and spin–orbit shift and the glass's ε∞, which are VASP's. The optical permittivity is from r²SCAN in VASP.", "check_against_measurements": {"summary": "This method failed its check, against internal photoemission from one group on 12 channels and photoemission from seven groups on silicon. Between channels, a change in the insulator's conduction edge over the channel's valence edge was 0.68 eV off (root mean square), where 0.5 was allowed and predicting no change gives 0.70. A change of insulator was 0.69 eV off for electrons, against 0.64, and 0.87 for holes, against 0.92. Without silica, both were about twice as far off as predicting no change. Against internal photoemission, the conduction edges of insulators other than silica lay 0.5 eV too low on silicon, on average, and 0.5 eV too high on germanium. Barriers for holes were 0.7 eV too high on average, and Al₂O₃'s and HfO₂'s on silicon 0.9 to 2.3 eV too high. Nine of the alloy channels weren't compared, SiGe among them. The channel's gap, which the barrier for electrons subtracts, is unchecked, as are the density, the permittivity and the bonds.", "properties": {}}, "caveats": ["The potential feels no long-range field, and it sets where the ions near the interface end up, and so the interface's dipole. Melting eight pairs again in r²SCAN moved their mean barriers by up to 0.7 eV, and the standard errors leave that out.", "A stack has a gap if r²SCAN gives it over 0.3 eV at its one k-point. The others are averaged in, and the mean is unsound if they are the majority.", "By our own rule, a cell is partly crystallised if its cations' strongest Bragg peak is over half a perfect crystal's. Glassy ones have 0.15 to 0.4 of it, and some lie between.", "The hybrid's gaps of these glasses can miss those of real films by about 2 eV either way. Silica's is 9.9 eV against a measured 8.9 (Afanas'ev and Stesmans, 2000)."], "percent_of_stacks_with_a_gap": 100.0, "channel_gap_ev": 0.618, "values": {"electron_barrier_ev": 1.651, "hole_barrier_ev": 3.52, "insulator_gap_ev": 5.789, "density_g_cm3": 6.318, "optical_permittivity": 3.67}, "standard_errors_of_sampling": {"electron_barrier_ev": 0.128, "hole_barrier_ev": 0.14, "insulator_gap_ev": 0.099, "density_g_cm3": 0.138, "optical_permittivity": 0.089}, "standard_deviation_between_stacks_ev": 0.387, "with_the_glass_edges_from": {"r2scan": {"electron_barrier_ev": 0.922, "hole_barrier_ev": 2.498}, "hse06": {"electron_barrier_ev": 1.301, "hole_barrier_ev": 3.189}, "dielectric_dependent_pbe0_at_rest": {"electron_barrier_ev": 1.723, "hole_barrier_ev": 3.722}}, "partly_crystallised_but_counted_with_the_rest": {"stacks": "0 of 10", "cells_of_the_glass": "0 of 6"}, "definitions": "The barrier for holes is the channel's valence edge less the insulator's, and that for electrons is the insulator's conduction edge less the channel's. By our own rule, the glass's valence edge passes over one filled level for every 20 anions, which in oxides usually puts it 0.2 to 0.7 eV under the highest, and with nitrogen can put it further. Its conduction edge passes over up to as many empty levels that are spread over fewer than ten atoms.", "run_times": ["r²SCAN and HSE06 on the channel's crystal in our DFT code (8 atoms): 44 s on 16 vCPUs (Intel Xeon).", "melt, quench and vibrations of the glass with PET-MAD, 6 runs (100 atoms): 1,555 to 1,980 s each on 4 vCPUs (AMD EPYC).", "r²SCAN relaxation of the glass in our DFT code, 6 runs (100 atoms): 198 to 371 s each on 16 vCPUs (AMD EPYC, Intel Xeon).", "levels of the glass in our DFT code, once with HSE06 and twice with dielectric-dependent PBE0, 6 runs (100 atoms): 230 to 503 s each on 16 vCPUs (AMD EPYC, Intel Xeon).", "melt and quench of the insulator on the channel with PET-MAD, 10 runs (228 atoms): 847 to 4,644 s each on 16 vCPUs (AMD EPYC, Intel Xeon).", "r²SCAN relaxation of the stack in our DFT code, 10 runs (228 atoms): 261 to 422 s each on 16 vCPUs (AMD EPYC, Intel Xeon)."]}